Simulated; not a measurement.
{"formula": "V6AlSb", "space_group": "Pm-3", "property": "magnetocrystalline anisotropy and orbital moments", "method": {"name": "r²SCAN with spin–orbit coupling, by second variation with a local stand-in for r²SCAN's exchange–correlation kernel in the spins' response", "program": "dft", "known_error": "We haven't tested its orbital moments against measurements."}, "notes": ["Orbital moments are means over a site's atoms, within atomic spheres, in second variation, and positive where parallel to the atom's spin.", "The finest k-mesh has 432 points, with 73 empty bands and a smearing of 0.1 eV."], "caution": "The crystal's structure or ground state is in some doubt; see the notes after the results.", "structure": {"cell": {"a": 4.851}, "sites": [["V", "6f", 0.236, 0, 0.5], ["Al", "1a", 0, 0, 0], ["Sb", "1b", 0.5, 0.5, 0.5]], "relaxed_in": "r²SCAN", "starting_structure": "a calculated one from the Materials Project"}, "values": {"anisotropy_constant_MJ_per_m3": null, "spin_magnetisation_T": 0.18, "orbital_moments_μB": {"spins along a": {"V": -0.004}}}, "ground_state": {"method": "r²SCAN", "program": "dft", "energy_above_hull_meV_per_atom": 62, "magnetic_order": "ferromagnetic"}, "notes_on_the_results": {"notes": ["Spin–orbit coupling is added to the collinear state by second variation. In r²SCAN the spin moments within atomic spheres are V 0.21 μB.", "The crystal and its order are cubic, so to second order in the coupling no direction is favoured. The fourth-order constant that is left isn't calculated. In a metal it is usually some hundredths of a MJ/m³, but can be much more where an atom has a large orbital moment.", "The remaining notes are on the crystal's structure and ground state.", "DFT often gives a metal weak moments that the real one lacks, so this one's may not be real."]}, "run_times": {"this_property": ["r²SCAN single point with force-theorem magnetic anisotropy (8 atoms, 432 k-points, spin-polarised): 38 s on 4 vCPUs (AMD EPYC)."]}}